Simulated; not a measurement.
{"formula": "SrAgMnCl6", "space_group": "P-31c", "property": "magnetic ground state among collinear orders", "method": {"name": "r²SCAN+U+rVV10 (U = 1.7 eV on Mn)", "program": "dft", "known_error": "On oxides and halides with a U in our tests, it told rightly whether a magnet has a net moment or is an antiferromagnet in 158 of 184, missed measured ordered moments by 0.3 μB on average, and gave an order to 10 of 11 that really have none. Its competing phases and elements may have used any of our builds. Put on one zero, their energies agreed within 0.13 meV per atom in nine of ten, but about one magnetic run in fifty ended in another state."}, "notes": ["The moments are spins alone, and a site's is that within a sphere whose radius is about 0.4 of its atom's shortest bond.", "The polarisation is averaged over about 0.1 eV."], "caution": "Some of these results are doubtful; see the notes after them.", "structure": {"cell": {"a": 6.723, "c": 11.345}, "sites": [["Ag", "2b", 0, 0, 0], ["Sr", "2c", "1/3", "2/3", 0.25], ["Mn", "2d", "2/3", "1/3", 0.25], ["Cl", "12i", 0.0497, 0.3587, 0.6234]], "relaxed_in": "r²SCAN+U+rVV10 (U = 1.7 eV on Mn)", "starting_structure": "a calculated one from the Alexandria database"}, "values": {"magnetic_order": "ferromagnetic", "kind_of_order_is_decided_in_this_method": true, "net_moment_μB_per_formula_unit": 4.0, "magnetisation_T": 0.21, "site_moments_μB": {"Ag": -0.21, "Mn": 4.17, "Cl": -0.04}, "spin_polarisation_at_fermi_level_percent": 100, "whole_band_gap_of_the_insulating_spin_eV": 3.99, "list_of_orders": [{"order": "parallel spins", "energy_meV_per_magnetic_atom": 0}, {"order": "spins opposed in 2/3 of the Mn–Mn pairs at 6.72 Å and 2/3 at 6.87 Å", "energy_meV_per_magnetic_atom": 72}, {"order": "spins opposed in 2/3 of the Mn–Mn pairs at 6.72 Å and 1/3 at 6.87 Å", "energy_meV_per_magnetic_atom": 92}, {"order": "spins opposed in none of the Mn–Mn pairs at 6.72 Å and all at 6.87 Å", "energy_meV_per_magnetic_atom": 117}]}, "ground_state": {"method": "r²SCAN+U+rVV10", "program": "dft", "energy_above_hull_meV_per_atom": 62}, "notes_on_the_results": {"notes": ["By their coarse meshes of k-points, the list's energies can be several meV off.", "This is the lowest state found from seven collinear starts. The list's distances and energies, per Mn, are from rougher runs with fewer k-points, on the structure relaxed from parallel spins. With the two compared states relaxed and with the full k-points, the best other state lies 43 meV per Mn higher.", "The best other state, which lay at +72 meV per Mn in the rougher runs, has relaxed into a structure that differs from the ground state's by a strain of up to 1.3% and shifts of up to 0.15 Å. A start with parallel spins that is relaxed from there reaches no clearly lower form.", "The Mn ions lie on a symmetry axis and, by a rough count from the net moment, may have their d level partly filled, and no run started from a Jahn–Teller distortion that alternates from ion to ion. So r²SCAN+U+rVV10 could have missed a gap that needs such a distortion, or an order of the orbitals or charges.", "The electrons with a U may settle in several states, and this is the lowest that a search found in this cell.", "It is a half-metal, with its gap in the minority spin.", "The crystal comes out as a metal with its U, which suits insulators: a U favours moments, and an order of charges or orbitals that would open a gap can be missed."]}}